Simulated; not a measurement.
{"material": "GaN with Gd on 33.3% of the cation sites, as a (0001) film at +2% biaxial strain", "series": ["GaN with 16 X on cation sites, in a cell of 48 formula units, as a film at +2% strain: the element X changes", "GaN with n Gd on cation sites, in a cell of 48 formula units, as a film at +2% strain: the number n changes", "GaN with 16 Gd on cation sites, in a cell of 48 formula units, as a film: the strain changes"], "method": "Plane-wave PAW DFT in our DFT code, with static nuclei, in a neutral periodic cell of 48 formula units, Ga32Gd16N48. Structures were searched with the learned potential PET-MAD, which also proposed the steps, and relaxed on r²SCAN+rVV10's forces at the k-point (¼, ¼, ¼). Values in r²SCAN, PBEsol and LDA are each relaxed again in that functional, on its own lattice, and HSE06's are single points on the r²SCAN+rVV10 structures. Energies, gaps and charges are taken on four k-points that include Γ, after a search for lower electronic states, which also tries spin in the main method, and in the others if the gap is narrow. A gap is between the last filled and the first empty level there, a defect's included. The smooth cutoff is centred at 570 eV, or 510 eV in HSE06. The film is a bulk cell with no surfaces, whose plane is held at this strain from the same composition's stress-free wurtzite phase (positive is tensile). Its height is free. The cations are in one fixed quasi-random arrangement. The 4f shell of Gd is held in the core. Coordinations are Hoppe's effective ones, with their weighted bond lengths. The dopants' and vacancies' sites aren't searched again in the reversed state, so it can differ in energy. Uniform reversal is a climbing elastic band on which the columns of atoms along c are held in step. The atoms are otherwise free. A barrier is its top over the starting state. That top wasn't tested for a second unstable direction, so a lower way may lie beside it. The polarisation is half the charge that a reversal moves along c, by Berry phases. Those phases, and the images' and the reversed state's energies, are at (¼, ¼, ¼). The steepest slope is the field along c at which the band's own path would run downhill throughout. Nothing is relaxed in a field, so it only estimates the intrinsic coercive field. Real films switch by nuclei and moving walls, at lower fields. The free path holds no atoms, and its barrier depends on the cell's size. It was searched with PET-MAD, on which its way between the saddles rests. The other methods have only the saddle that is highest in the main one.", "known_errors": ["The checks against measurements give mean differences, for r²SCAN+rVV10 unless another method is named. Our marks were set beforehand. A value's is in brackets, and changes between compositions or stresses have to be within 50% of their size, with 80% going the right way.", "The polarisation, against the remanent one of AlScN, AlBN, AlYN, AlGdN, GaScN and ZnMgO films: 7% off on 15 values (mark 10%); the changes are 37% off; 6 of 6 go the right way. This met our marks.", "The steepest slope of a uniform reversal's energy against its polarisation, in stress-free cells, against alloy films' coercive fields: 4.0 times as large on 9 values (mark 50%). This missed our marks. In clamped AlScN it's 6 times. Films switch by nuclei and moving walls.", "That slope's relative changes, against those of coercive fields: the changes are 39% off; 12 of 14 go the right way. This met our marks.", "Barriers have no measured values. Other dopants weren't checked, nor the effects of vacancies.", "VASP's r²SCAN+rVV10 differs by 1% on 6 barriers (of 228 meV per formula unit on average).", "In undoped crystals, on 24 barriers (of 409 meV per formula unit on average), the differences from the RPA are 3% for r²SCAN+rVV10, 4% for r²SCAN, 8% for PBEsol, 4% for LDA and 2% for HSE06.", "The free path is searched twice, the second time harder, and the lower sound one is kept. ", "Our DFT code warns that the Berry phases' mesh is coarse, but 2×2×4 k-points changed 7 polarisations by 0.2% at most.", "Another quasi-random arrangement of the dopants changed 12 uniform barriers by 4% on average, and 19 meV per formula unit at most."], "starting_state": {"r²SCAN+rVV10": {"a_A": 3.472, "c_A": 5.246, "c_over_a": 1.511, "mean_u": 0.3967, "least_and_most_buckling_of_a_column_A": [0.23, 0.7], "volume_per_cation_site_A3": 27.39, "by_element": {"Ga": {"coordination": 3.9, "bond_A": 1.989, "bader_charge_e": 1.6}, "Gd": {"coordination": 4.1, "bond_A": 2.282, "bader_charge_e": 1.89}, "N": {"coordination": 3.5, "bond_A": 2.039, "bader_charge_e": -1.7}}, "mean_stress_in_the_plane_GPa": 4.5}, "gap_eV": {"r²SCAN+rVV10": 1.97, "HSE06": 2.74}}, "uniform_reversal": {"by the layered hexagonal structure": {"motion": "Each buckled layer flattens, and buckles the other way.", "barrier_meV_per_formula_unit": {"r²SCAN+rVV10": 281.6, "r²SCAN": 279.7, "PBEsol": 259.1, "LDA": 272.1, "HSE06": 287.3}, "polarisation_uC_per_cm2": {"r²SCAN+rVV10": 97.7, "r²SCAN": 97.8, "PBEsol": 97.3, "LDA": 98.9}, "steepest_slope_as_a_field_there_and_back_MV_per_cm": {"r²SCAN+rVV10": [25.6, 26.0], "r²SCAN": [25.5, 26.1], "PBEsol": [23.5, 23.9], "LDA": [25.0, 25.2]}, "reversed_state's_energy_meV_per_formula_unit": {"r²SCAN+rVV10": -0.2, "r²SCAN": 0.1, "PBEsol": -0.1, "LDA": -0.2}, "r²SCAN+rVV10": {"anions'_mean_travel_against_the_cations_A": 1.083, "effective_charge_of_an_anion_over_that_travel_e": -3.08, "images": {"charge_switched_uC_per_cm2": [0.0, 4.2, 14.8, 31.6, 51.7, 74.4, 98.5, 122.5, 145.1, 165.1, 181.6, 191.6, 195.4], "energy_meV_per_formula_unit": [0.0, 7.9, 42.1, 112.6, 194.8, 258.2, 281.5, 258.3, 194.2, 111.2, 41.4, 7.5, -0.2], "largest_force_left_eV_per_A": 0.05}}, "top": {"r²SCAN+rVV10": {"a_A": 3.472, "c_A": 5.093, "c_over_a": 1.467, "mean_u": 0.5011, "least_and_most_buckling_of_a_column_A": [-0.03, 0.04], "volume_per_cation_site_A3": 26.59, "by_element": {"Ga": {"coordination": 3.4, "bond_A": 1.931, "bader_charge_e": 1.61}, "Gd": {"coordination": 4.3, "bond_A": 2.265, "bader_charge_e": 1.89}, "N": {"coordination": 2.9, "bond_A": 1.978, "bader_charge_e": -1.71}}, "mean_stress_in_the_plane_GPa": -5.6}, "gap_eV": {"r²SCAN+rVV10": 1.5, "HSE06": 2.32}}}}, "lowest_free_path_found": {"search": "PET-MAD relaxed 10 paths, towards 1 reversed state. The one that was kept, by its r²SCAN+rVV10 top, began as the route by the layered hexagonal structure, taken by single columns. It has 17 high summits in PET-MAD, of which r²SCAN+rVV10 refined 4.", "barrier_meV_per_formula_unit": {"r²SCAN+rVV10": 49.7, "r²SCAN": 45.4, "PBEsol": 47.1, "LDA": 51.0, "HSE06": 42.4}, "r²SCAN+rVV10": {"barrier_eV_per_cell": 2.39, "barrier_over_the_lowest_uniform_one": 0.18, "columns_at_the_top": {"under a fifth of the way": 9, "on their way": 1, "over four fifths of the way": 14}}, "top": {"r²SCAN+rVV10": {"a_A": 3.472, "c_A": 5.319, "c_over_a": 1.532, "mean_u": 0.5192, "least_and_most_buckling_of_a_column_A": [-0.74, 0.7], "volume_per_cation_site_A3": 27.77, "by_element": {"Ga": {"coordination": 3.9, "bond_A": 1.98, "bader_charge_e": 1.6}, "Gd": {"coordination": 4.2, "bond_A": 2.293, "bader_charge_e": 1.91}, "N": {"coordination": 3.4, "bond_A": 2.03, "bader_charge_e": -1.71}}, "mean_stress_in_the_plane_GPa": 4.0}, "gap_eV": {"r²SCAN+rVV10": 1.73, "HSE06": 2.47}}}, "changes": {"from": "GaN with Gd on 33.3% of the cation sites, as a (0001) film at 0% biaxial strain", "the barrier to uniform reversal by the layered hexagonal structure, in meV per formula unit": {"r²SCAN+rVV10": -71.8, "r²SCAN": -64.2, "PBEsol": -71.3, "LDA": -77.3, "HSE06": -65.2, "methods_agree_on_the_sign": "yes"}, "the barrier on the lowest free path found, in meV per formula unit": {"r²SCAN+rVV10": 0.0, "r²SCAN": 1.4, "PBEsol": -0.7, "LDA": -2.1, "HSE06": 3.6, "methods_agree_on_the_sign": "no"}, "the polarisation that reverses by the layered hexagonal structure, in μC/cm²": {"r²SCAN+rVV10": -10.0, "r²SCAN": -9.5, "PBEsol": -10.2, "LDA": -10.6, "methods_agree_on_the_sign": "yes"}}, "r²SCAN+rVV10_structure_at_the_top_by_the_layered_hexagonal_structure": {"cell_A": [[10.417, 0.0, 0.0], [0.0, 12.028, 0.0], [0.0, 0.0, 10.185]], "fractional_positions": {"Ga": "0.0017 0.0333 0.9742; 0.1610 0.2550 0.9667; 0.9980 0.1573 0.2594; 0.9905 0.0031 0.4717; 0.1563 0.2516 0.4796; 0.9881 0.1721 0.6882; 0.1485 0.4165 0.7073; 0.9965 0.6838 0.2165; 0.1541 0.9275 0.2350; 0.9830 0.5003 0.4714; 0.9897 0.6706 0.7177; 0.1567 0.9259 0.7160; 0.3313 0.1636 0.2279; 0.4986 0.3970 0.2428; 0.5110 0.2425 0.4842; 0.3365 0.4929 0.9717; 0.5060 0.7280 0.9503; 0.5109 0.9226 0.2248; 0.5148 0.7470 0.4957; 0.5118 0.9061 0.7226; 0.8374 0.2528 0.9801; 0.6708 0.1553 0.2421; 0.6758 0.9937 0.4901; 0.8261 0.2458 0.4689; 0.6804 0.1636 0.7217; 0.8382 0.4150 0.7087; 0.6601 0.4965 0.9793; 0.8373 0.9265 0.2267; 0.6737 0.4975 0.4739; 0.8273 0.7522 0.4816; 0.6864 0.6671 0.7161; 0.8446 0.9244 0.7152", "Gd": "0.1567 0.4052 0.2254; 0.9951 0.4958 0.9592; 0.1635 0.7669 0.9711; 0.1513 0.7542 0.4700; 0.3368 0.9965 0.9818; 0.5061 0.2525 0.9898; 0.3457 0.0016 0.4697; 0.3231 0.1706 0.7241; 0.5172 0.4160 0.7231; 0.3405 0.6652 0.2191; 0.3348 0.4851 0.4750; 0.3312 0.6670 0.7234; 0.6727 0.0003 0.9613; 0.8256 0.4091 0.2317; 0.8274 0.7634 0.9618; 0.6701 0.6694 0.2326", "N": "0.9913 0.0031 0.2435; 0.1648 0.2203 0.2521; 0.9919 0.1655 0.4782; 0.1339 0.4124 0.4586; 0.0030 0.0113 0.7038; 0.1356 0.2618 0.6970; 0.9997 0.1895 0.9713; 0.1843 0.4095 0.9803; 0.9903 0.5303 0.2115; 0.1547 0.7642 0.2232; 0.9714 0.6557 0.4972; 0.1506 0.9352 0.4484; 0.9949 0.5011 0.7235; 0.1452 0.7667 0.7170; 0.9983 0.6719 0.9402; 0.1434 0.9461 0.0037; 0.3467 0.0022 0.2281; 0.4990 0.2368 0.2285; 0.3362 0.1898 0.4899; 0.5271 0.3994 0.4917; 0.3308 0.9797 0.7226; 0.5242 0.2333 0.7424; 0.3124 0.1762 0.9624; 0.4995 0.4309 0.9657; 0.3464 0.4778 0.2416; 0.5019 0.7732 0.2313; 0.3500 0.6745 0.4765; 0.5280 0.9046 0.5090; 0.3119 0.4828 0.7073; 0.5271 0.7417 0.7164; 0.3424 0.6518 0.9695; 0.5039 0.8814 0.9405; 0.6709 0.9956 0.2296; 0.8347 0.2263 0.2564; 0.6640 0.1545 0.4611; 0.8309 0.4122 0.4682; 0.6782 0.0038 0.7229; 0.8285 0.2532 0.6939; 0.6927 0.1731 0.0035; 0.8078 0.4070 0.9742; 0.6411 0.4861 0.2460; 0.8490 0.7720 0.2214; 0.6724 0.6638 0.4679; 0.8361 0.9140 0.4938; 0.6978 0.5129 0.7070; 0.8335 0.7602 0.7241; 0.6579 0.6499 0.9811; 0.8636 0.9421 0.9498"}}, "run_times": ["one route's r²SCAN+rVV10 relaxations and elastic bands in our DFT code, with starts and steps from PET-MAD (96 atoms): 1,226 s on 8 vCPUs (AMD EPYC 9755).", "a search for paths with PET-MAD, and its r²SCAN+rVV10 saddles in our DFT code, 2 runs (96 atoms): 2,332 to 4,322 s each on 16 vCPUs (Intel Xeon 6975P-C).", "r²SCAN+rVV10 single points in our DFT code, with a search for lower electronic states and Bader charges (96 atoms): 871 s on 8 vCPUs (AMD EPYC 9755).", "the phases, bands and saddle relaxed again in r²SCAN, in our DFT code, with steps from PET-MAD (96 atoms): 1,286 s on 8 vCPUs (AMD EPYC 9755).", "r²SCAN single points in our DFT code, with a search for lower electronic states (96 atoms): 320 s on 8 vCPUs (AMD EPYC 9755).", "the phases, bands and saddle relaxed again in PBEsol, in our DFT code, with steps from PET-MAD (96 atoms): 529 s on 8 vCPUs (AMD EPYC 9755).", "PBEsol single points in our DFT code, with a search for lower electronic states (96 atoms): 249 s on 8 vCPUs (AMD EPYC 9755).", "the phases, bands and saddle relaxed again in LDA, in our DFT code, with steps from PET-MAD (96 atoms): 745 s on 8 vCPUs (AMD EPYC 9755).", "LDA single points in our DFT code, with a search for lower electronic states (96 atoms): 220 s on 8 vCPUs (AMD EPYC 9755).", "HSE06 single points in our DFT code, with a search for lower electronic states (96 atoms): 35 s on one H100.", "r²SCAN+rVV10 single points in our DFT code, with a search for lower electronic states and Berry phases (96 atoms): 687 s on 8 vCPUs (AMD EPYC 9755).", "r²SCAN single points in our DFT code, with a search for lower electronic states and Berry phases (96 atoms): 663 s on 8 vCPUs (AMD EPYC 9755).", "PBEsol single points in our DFT code, with a search for lower electronic states and Berry phases (96 atoms): 489 s on 8 vCPUs (AMD EPYC 9755).", "LDA single points in our DFT code, with a search for lower electronic states and Berry phases (96 atoms): 528 s on 8 vCPUs (Intel Xeon 6975P-C)."]}